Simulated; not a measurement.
{"kind": "a ferroelectric domain wall's energy and its barrier to moving", "material": "AlP", "phase": "wurtzite (P6₃mc), whose non-polar parent has flat hexagonal layers. That phase is assumed, and needn't be the stable one, nor switch in practice", "condition": "on its own relaxed lattice", "wall": "180° wall on (31-40), an IDB* with a kink every 3½ cells, whose step moves those kinks", "method": "Plane-wave PAW DFT at 0 K, with no applied field and no zero-point energy, in our DFT code, whose builds are named with the runs below. The main method is r²SCAN+rVV10, on whose forces the structures were relaxed. The periodic cell has 140 sites and two walls, and is 32 Å long. Its first two vectors are the single domain's, and its third was free. The two domains were joined at a plane and relaxed, from 3 starts. The learned potential PET-MAD then relaxed 15 shaken or shifted copies of one wall, and DFT tried 1 of the other forms that it found. The step is a climbing elastic band of 7 images, on which one wall moves by 0.93 Å to its next like place, everywhere at once. PET-MAD relaxed 4 starting paths, and DFT 2 of them, with steps that the potential proposed. All that was done again in r²SCAN and PBEsol, each from its own relaxed crystal. The values in LDA and HSE06 are single points on the main method's structures, stretched to each one's own lattice, which tend to agree better than separate relaxations would. Our DFT code's energies are on a 3×2×1 k-mesh through Γ, where the relaxations had it shifted, at a cutoff of 300 eV. Its search for lower electronic states was on for each of those points, which were closed shells, without spin. A real wall moves far more easily, by small nuclei and with the help of heat.", "numerical_checks": "In a few early wurtzites and PbTiO₃, VASP's wall energies and barriers on the same structures lay within 3% of these. In 19 walls a search three times as wide changed no energy by over 0.1%, and lowered no barrier by over 3.4 mJ/m² (7%). In short cells of 17 wurtzites and PbTiO₃ the RPA's wall energies lay 3 to 14% over r²SCAN's, and its barriers within 9%. In AgI, CuI and CuBr its energies were 25 to 290% higher, and its barriers up to 41%. In nine fluorites its energies lay within 3%, but for the Pbca wall's, which were about 10 mJ/m² (35 to 71%) lower, and its barriers were up to 54% higher. In longer cells GaN's values moved by under 1%, and the energy and barrier of PbTiO₃'s 90° wall by 1.5 and 11%.", "series": ["Domain walls in AlP, on its own relaxed lattice, changing the wall", "The 180° wall on (31-40), an IDB* with a kink every 3½ cells, whose step moves those kinks, in bulk AlP that is strained across its polar axis, changing the biaxial strain", "The 180° wall on (31-40), an IDB* with a kink every 3½ cells, whose step moves those kinks, in crystals of the wurtzite family on their own lattices, changing the crystal"], "lab_check": "No measured barrier or binding energy was found, nor any directly measured wall energy, so those are unchecked. The main method met five of six marks on walls' structure and gap, which were set beforehand. At GaN's (10-10) wall one domain's Ga layers lie 7.5 pm along c from the other's N layers, against a measured 8 ± 1 (7% less), and the wall expands by 4.7 pm, against 0 ± 4, which is the miss (1.7% of the planes' spacing; Labat et al., doi:10.1021/acsnano.5b03857). That plane is lower than (11-20), as is seen. The gap there is unchanged within 0.4%, where luminescence suggests a fall of 0.55% (arXiv:1607.04036). That met its mark only barely, so small changes of a gap shouldn't be trusted. In GaN with 31% Sc, the steps between facing columns are 2% larger for the metals, and 15% smaller for N, than those imaged in a film that its authors modelled at that share (arXiv:2312.08645).", "wall_energy_mJ_per_m2": {"r²SCAN+rVV10": 238.9, "r²SCAN": 226.2, "PBEsol": 220.9, "LDA": 233.7, "HSE06": 225.6}, "barrier_to_one_step_mJ_per_m2": {"r²SCAN+rVV10": 120.9, "r²SCAN": 121.7, "PBEsol": 110.9, "LDA": 114.4, "HSE06": 121.1}, "agreement": "The methods agree on the sign of the wall's energy, and span 8% of the largest value. The methods agree on the sign of the barrier, and span 9% of the largest value.", "frame": "The wall lies in the xy plane, with the domain A above it and B below, and a step moves it upwards, so that B grows. From the non-polar parent, A's cations are shifted against its anions towards +x, and B's towards −x, and at a 90° wall both towards +z as well. A row is a line of atoms along x.", "in_r²SCAN+rVV10": {"single_domain": {"lattice_Å": {"a": 3.859, "c": 6.344}, "change_of_polarisation_as_the_wall_passes_by_Berry_phases_µC_per_cm2": 184.6}, "expansion_across_the_wall_pm": 7, "offset_of_A's_cation_lattice_from_B's_along_x_and_y_pm": [106, 0], "rows_across_the_wall": {"columns": "element, height above the wall (Å), shift along x (Å) from the middle of its three anions in the basal plane and the two along c", "rows": ["Al -7.6 -0.796", "Al -7.3 -0.796", "Al -6.6 -0.796", "Al -6.3 -0.795", "Al -5.7 -0.799", "Al -5.4 -0.795", "Al -4.8 -0.800", "Al -4.5 -0.797", "Al -3.9 -0.800", "Al -3.6 -0.797", "Al -2.9 -0.800", "Al -2.6 -0.794", "Al -2.0 -0.698", "Al -1.7 -0.796", "Al -1.1 -0.701", "Al -0.8 -0.691", "Al -0.2 -0.697", "Al 0.2 0.697", "Al 0.8 0.691", "Al 1.1 0.701", "Al 1.7 0.796", "Al 2.0 0.698", "Al 2.6 0.794", "Al 2.9 0.801", "Al 3.6 0.797", "Al 3.9 0.800", "Al 4.5 0.798", "Al 4.8 0.800", "Al 5.4 0.795", "Al 5.7 0.799", "Al 6.3 0.796", "Al 6.6 0.796", "Al 7.3 0.796", "Al 7.6 0.796", "Al 8.2 0.796"]}, "bonds_and_charges": {"about": "An ion's neighbours are the counter-ions within 1.27 times the mean of its three shortest bonds.", "in_a_domain": {"Al": {"ions_by_number_of_neighbours": {"4": 2}, "shortest_mean_longest_bond_Å": [2.366, 2.368, 2.376], "least_and_most_Bader_charge": [2.22, 2.22]}, "P": {"least_and_most_Bader_charge": [-2.22, -2.22]}}, "within_2.9_Å_of_the_wall": {"Al": {"ions_by_number_of_neighbours": {"4": 12}, "shortest_mean_longest_bond_Å": [2.342, 2.362, 2.382], "least_and_most_Bader_charge": [2.22, 2.23]}, "P": {"least_and_most_Bader_charge": [-2.23, -2.22]}}, "the_same_at_the_top_of_the_step": {"Al": {"ions_by_number_of_neighbours": {"3": 1, "4": 12}, "shortest_mean_longest_bond_Å": [2.313, 2.358, 2.404], "least_and_most_Bader_charge": [2.14, 2.23]}, "P": {"least_and_most_Bader_charge": [-2.24, -2.13]}}}, "step": {"wall's_area_in_the_cell_Å2": 88.3, "images'_energies_meV": [0, 122, 492, 662, 318, 662, 492, 122, 0], "share_of_the_step's_dipole_by_formal_charges": [0.0, 0.05, 0.17, 0.27, 0.5, 0.73, 0.83, 0.95, 1.0], "furthest_move": "Al, by 1.06 Å", "order": "The cell's 2 moving rows go one after another.", "field_that_would_tilt_every_image_below_the_start_to_first_order_MV_per_cm": 32.0}}, "in_r²SCAN": {"lattice_Å": {"a": 3.866, "c": 6.353}, "change_of_polarisation_as_the_wall_passes_by_Berry_phases_µC_per_cm2": 183.9}, "in_PBEsol": {"lattice_Å": {"a": 3.861, "c": 6.338}, "change_of_polarisation_as_the_wall_passes_by_Berry_phases_µC_per_cm2": 184.1}, "band_edges": {"about": "On the k-mesh, with the potentials lined up in the middles of the domains.", "r²SCAN+rVV10": {"gap_of_a_single_domain_eV": 2.256, "gap_of_the_cell_with_walls_eV": 2.247, "shifts_of_its_valence_and_conduction_edges_eV": [0.01, 0.0]}, "HSE06": {"gap_of_a_single_domain_eV": 2.658, "gap_of_the_cell_with_walls_eV": 2.648, "shifts_of_its_valence_and_conduction_edges_eV": [0.01, 0.0]}}, "structure_in_r²SCAN+rVV10": {"about": "The atoms within 5.5 Å of the plane where the domains were joined, in Å.", "cell": [[6.344, 0.0, 0.0], [0.0, 13.914, 0.0], [0.0, 8.024, 32.579]], "atoms": ["Al -0.608 10.590 -5.432", "P 3.359 10.584 -5.442", "Al 2.561 -1.190 -4.829", "P 0.186 -1.183 -4.812", "Al -0.609 6.851 -4.512", "P 3.359 6.840 -4.517", "Al 2.561 8.979 -3.897", "P 0.186 8.988 -3.882", "Al -0.608 3.113 -3.587", "P 3.368 3.101 -3.603", "Al 2.563 5.228 -2.978", "P 0.196 5.245 -2.971", "Al -0.607 -0.642 -2.646", "P 3.373 -0.656 -2.672", "Al 2.554 1.476 -2.105", "P 0.172 1.496 -2.068", "Al -0.607 9.529 -1.713", "P 3.373 9.511 -1.738", "Al 2.553 11.642 -1.168", "P 0.173 11.663 -1.123", "Al -0.612 5.817 -0.830", "P 3.353 5.784 -0.832", "Al 2.557 7.901 -0.223", "P 0.181 7.925 -0.189", "Al 0.452 2.036 0.224", "P 2.829 2.012 0.190", "Al 3.622 4.120 0.831", "P -0.343 4.153 0.833", "Al 0.456 12.210 1.170", "P 2.836 12.189 1.125", "Al 3.617 0.408 1.715", "P -0.364 0.426 1.740", "Al 0.456 8.462 2.105", "P 2.838 8.442 2.068", "Al 3.616 10.580 2.648", "P -0.364 10.594 2.674", "Al 0.447 4.710 2.978", "P 2.814 4.694 2.972", "Al 3.617 6.825 3.588", "P -0.359 6.837 3.602", "Al 0.448 0.959 3.899", "P 2.823 0.950 3.884", "Al 3.618 3.087 4.513", "P -0.350 3.098 4.517", "Al 0.448 11.127 4.832", "P 2.823 11.121 4.815", "Al 3.617 13.262 5.435", "P -0.350 13.268 5.445"]}, "run_times": ["r²SCAN+rVV10 relaxation of the unit cell in our DFT code, with starts or steps proposed by the learned potential PET-MAD, and its Berry phases (4 atoms): 37 s on 8 vCPUs (Intel Xeon).", "r²SCAN+rVV10 relaxations and elastic bands of a clean wall in our DFT code, with starts or steps proposed by the learned potential PET-MAD (140 atoms): 2,803 s on 16 vCPUs (Intel Xeon).", "r²SCAN+rVV10 single points in our DFT code, with a search for lower electronic states (140 atoms): 344 s on 16 vCPUs (Intel Xeon).", "LDA relaxation of the unit cell in our DFT code, with starts or steps proposed by the learned potential PET-MAD, and its Berry phases (4 atoms): 44 s on 8 vCPUs (Intel Xeon).", "LDA single points in our DFT code, with a search for lower electronic states (140 atoms): 94 s on 16 vCPUs (Intel Xeon).", "HSE06 relaxation of the unit cell in our DFT code, with starts or steps proposed by the learned potential PET-MAD (4 atoms): 43 s on 8 vCPUs (Intel Xeon).", "HSE06 single points in our DFT code, with a search for lower electronic states (140 atoms): 31 s on one H100.", "r²SCAN relaxation of the unit cell in our DFT code, with starts or steps proposed by the learned potential PET-MAD, and its Berry phases (4 atoms): 16 s on 8 vCPUs (AMD EPYC).", "r²SCAN relaxations and elastic bands of a clean wall in our DFT code, with starts or steps proposed by the learned potential PET-MAD (140 atoms): 3,563 s on 16 vCPUs (Intel Xeon).", "r²SCAN single points in our DFT code, with a search for lower electronic states (140 atoms): 395 s on 16 vCPUs (Intel Xeon).", "PBEsol relaxation of the unit cell in our DFT code, with starts or steps proposed by the learned potential PET-MAD, and its Berry phases (4 atoms): 37 s on 8 vCPUs (Intel Xeon).", "PBEsol relaxations and elastic bands of a clean wall in our DFT code, with starts or steps proposed by the learned potential PET-MAD (140 atoms): 1,082 s on 16 vCPUs (AMD EPYC).", "PBEsol single points in our DFT code, with a search for lower electronic states (140 atoms): 73 s on 16 vCPUs (Intel Xeon)."]}